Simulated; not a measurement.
{"formula": "La5Ag2Ga2", "space_group": "Cmce", "property": "electric field gradients and quadrupole couplings", "method": {"name": "r²SCAN", "program": "dft", "known_error": "In our tests on 74 crystals, 83 quadrupole couplings of various elements lay typically 10% from the measured ones, and within 25% four times in five, though small ones can be far off."}, "notes": ["The gradients are for atoms at rest. Vzz is the tensor's principal value of largest size. A coupling is the size of eQVzz/h, for the isotope's tabulated quadrupole moment Q (Stone, IAEA, INDC(NDS)-0833, 2021). A site's number counts its element's sites in the structure's order."], "caution": "Some of these results are doubtful; see the notes after them.", "structure": {"cell": {"a": 16.81, "b": 7.999, "c": 7.944}, "sites": [["La", "4a", 0, 0, 0], ["La", "16g", 0.1373, 0.1816, 0.3226], ["Ag", "8d", 0.213, 0, 0], ["Ga", "8f", 0, 0.1144, 0.6134]], "relaxed_in": "r²SCAN", "starting_structure": "a calculated one from the Alexandria database"}, "values": {"sites": {"La1": {"Vzz_1e21_V_per_m2": 7.74, "asymmetry": 0.07, "isotope": "139La", "quadrupole_coupling_size_MHz": 38.5, "highest_NQR_line_MHz": 8.26}, "La2": {"Vzz_1e21_V_per_m2": 4.41, "asymmetry": 0.67, "isotope": "139La", "quadrupole_coupling_size_MHz": 22.0, "highest_NQR_line_MHz": 4.49}, "Ag": {"Vzz_1e21_V_per_m2": 6.28, "asymmetry": 0.55}, "Ga": {"Vzz_1e21_V_per_m2": -1.38, "asymmetry": 0.44, "Vzz_axis": "along a", "isotope": "69Ga", "quadrupole_coupling_size_MHz": 5.69, "highest_NQR_line_MHz": 2.94}}}, "ground_state": {"method": "r²SCAN", "program": "dft", "energy_above_hull_meV_per_atom": 50, "magnetic_order": "none"}, "notes_on_the_results": {"notes": ["By Löwdin's projections, Ga's p orbital along the axis of Vzz holds 0.86 electrons, and the two across it 0.78 each on average. These counts move charge from anions to cations, so they compare only between sites with like neighbours, and to about 0.03 electron. In our tests an imbalance of under 0.2 electron followed the gradient poorly.", "At La1, La2 and Ag, a coarser mesh of k-points may change the gradient by up to a quarter, or by 0.04 × 10²¹ V/m² where it is small."]}, "run_times": {"this_property": ["r²SCAN single point with electric field gradients, 2 runs (18 atoms): 31 s (360 k-points) and 39 s (200 k-points) on 16 vCPUs (Intel Xeon).", "r²SCAN single point (18 atoms, 200 k-points): 34 s on 16 vCPUs (Intel Xeon).", "Together these used 28 vCPU-minutes."]}}